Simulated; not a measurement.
{"formula": "Sr2HCl2F", "space_group": "P-4m2", "property": "band gap", "method": {"name": "HSE06, without phonons or spin–orbit coupling, but for the values that name the coupling", "program": "dft"}, "values": {"band_gap_eV": 5.58, "gap_type": "direct", "valence_top_at": "Z", "conduction_bottom_at": "Z", "least_direct_gap_eV": 5.58, "band_gap_with_spin_orbit_eV": 5.58}, "structure": {"cell": {"a": 4.119, "c": 6.955}, "sites": [["Sr", "2g", 0, 0.5, 0.2002], ["H", "1a", 0, 0, 0], ["Cl", "2g", 0, 0.5, 0.6472], ["F", "1b", 0.5, 0.5, 0]], "relaxed_in": "r²SCAN", "starting_structure": "a calculated one from the Open Quantum Materials Database"}, "ground_state": {"method": "r²SCAN", "program": "dft", "energy_above_hull_meV_per_atom": 3, "band_gap_eV": 4.91, "magnetic_order": "none"}, "notes_on_the_results": {"notes": ["Spin–orbit coupling doesn't change the gap in r²SCAN on this structure, and so is taken not to change HSE06's."], "on_the_method": {"known_error": "In our tests on ten ionic halides to which it gave 4 to 6 eV, HSE06 was 1.1 to 2.6 eV narrower than the measured band gap."}}, "run_times": {"this_property": ["HSE06 single point with band energies (6 atoms, 75 k-points, bands at 5 k-points): 7 s on 16 vCPUs (Intel Xeon).", "r²SCAN+SOC single point with band energies (6 atoms, 72 k-points, with a search for the band edges over many further k-points): 10 s on 16 vCPUs (Intel Xeon).", "Together these used 4.5 vCPU-minutes.", "Of these, the runs added for a study of the band edges with spin–orbit coupling (methods run: r²SCAN+SOC) used 2.7 vCPU-minutes.", "A calculation may also rest on runs that weren't added for it."]}}